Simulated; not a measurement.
{"material": "P4/mmm CuAu(101) on C2/c Bi₂Ti₄O₁₁(20-1)", "family": "metals on semiconductors and insulators", "design": {"substrate": "Bi2Ti4O11", "film": "CuAu", "fit": 1}, "method": "One abrupt interface between two stoichiometric slabs in vacuum, at 0 K, with the film strained to the substrate. Indices are on the axes of each space group's standard setting. Each crystal was relaxed beforehand in r²SCAN+rVV10 in VASP. The learned potential PET-MAD ranked its faces and endings, and with D3 chose the arrangement, and but for magnetic metals and some other magnets set the film's thinning and inner displacements and each slab's far face, which DFT holds as they are. r²SCAN+rVV10 in our DFT code (PAW, 480 eV, dipole correction) relaxed up to 6 Å on each side of the interface, and the same atoms of each slab alone, for up to three pairs of endings. The values are those of the pair with the highest work of separation less the cost of its two cuts, which is the potential's less what the bare slabs gain in DFT. Band edges are those of the unstrained bulk crystals in HSE06, plus any spin–orbit shift from r²SCAN in VASP, lined up by the atoms' potentials in each slab's middle, and followed to the interface along any field there.", "check_against_measurements": {"summary": "The barriers were compared with published measurements on 249 pairs, whatever face was measured and with a pair's two barriers related by its measured gap, and were 0.45 eV off for electrons and 0.53 for holes (root mean square), with the largest misses on wide gaps. Their differences between two substrates under one metal beat predicting none, though for electrons only narrowly without the gaps of over 5 eV, but those between two metals on one substrate didn't: they were 0.44 eV off against 0.38, though 70% of those measured at 0.2 eV or more had the right sign. The works were compared with those of 62 pairs, mostly from liquid drops on ceramics or glass and then raised by 28% (the median by which the solid metals' calculated surface energies exceed their liquids' measured surface tensions), and were 0.76 J/m² too high on average, most of all on nitrides, SiC and diamond, and their differences were worse than predicting none (1.04 against 0.54 J/m²). The dipole is unchecked. Where two metals' barriers were calculated to differ by 0.65 eV or more, the measured difference was typically a third of that, so a ranking of metals is the calculation's, and may not hold in real contacts. The 25 electron barriers that were calculated at 0.6 eV or less, with 1.5 eV or more for holes, were 0.5 eV too low on average. About a fifth of the library was added after this comparison: most of its magnets, ordered alloys and semimetals, every crystal of over 24 atoms, and those with Pr, Nd or a noble gas. Eleven electron barriers with those metals, seven of them Cr's, were then 0.77 eV off, or 0.43 without Cr on BN, which was 2.2 eV too low. Three more were stopped unfinished.", "properties": {"electron barrier": {"bar": "missed, with an error in a change of substrate of 0.63 eV, against a bar of 0.40 and 1.31 for predicting no change", "least_change_taken_as_resolved": "0.65 eV"}, "hole barrier": {"bar": "missed, with an error in a change of substrate of 0.80 eV, against a bar of 0.40 and 1.71 for predicting no change", "least_change_taken_as_resolved": "0.8 eV"}}, "failed": {"a barrier's change between two metals on one substrate": "an error of 0.44 eV, against a bar of 0.40 and 0.38 for predicting no change", "work of separation": "an error in a change of 1.04 J/m², against a bar of 0.45 and 0.54 for predicting no change"}}, "warnings": ["Only those faces of Bi₂Ti₄O₁₁ that have small cells were tried, so it may have one of lower energy.", "Nothing tests how far the two crystals would react in time, or whether this interface could be grown. Other faces, endings or oxygen contents can give very different values."], "caution": "Some of these results are doubtful; see the notes after them.", "substrate": {"formula": "Bi2Ti4O11", "space_group": "C2/c", "face": "(20-1)", "cells_in_the_ending": 1, "outer_planes_before_relaxing": "O, BiTiO at 0.4 Å, O₂ at 1.3 Å, TiO₃ at 1.8 Å (the cut goes through a plane of BiTiO₂, and leaves it partly filled, with O)", "on_the_relaxed_bare_face": "each element's outermost atom lies at a depth of 0.0 Å for O, 0.5 Å for Bi and 0.5 Å for Ti", "hse06_gap_eV": 3.56, "r2scan_rvv10_gap_without_spin_orbit_coupling_eV": 2.52, "spin_orbit_coupling_included": true, "bare_ionisation_energy_eV": 6.98, "bare_electron_affinity_eV": 3.42}, "film": {"formula": "CuAu", "space_group": "P4/mmm", "face": "(101)", "cells_in_the_ending": 1, "outer_planes_before_relaxing": "CuAu, CuAu at 2.2 Å", "on_the_relaxed_bare_face": "each element's outermost atom lies at a depth of 0.0 Å for Au and 0.1 Å for Cu", "note": "The lattice lengths are the unstrained crystal's, and the bare levels the strained film's.", "bare_work_function_eV": 4.96}, "fit": "9 cells of CuAu(101) on 2 of Bi₂Ti₄O₁₁(20-1), with [1-2-1] along [010], in 123.7 Å² and 312 atoms; the film is strained by +4.6% and +1.1% in the plane and −2.2% along its normal", "values": {"electron_barrier_eV": 0.74, "hole_barrier_eV": 2.82, "work_of_separation_J_per_m2": 0.69, "shortest_distance_across_A": 1.97, "interface_dipole_eV": 0.81}, "standard_errors": {}, "definitions": {"electron_barrier_eV": "The substrate's conduction edge less the Fermi level.", "hole_barrier_eV": "The Fermi level less the substrate's valence edge.", "work_of_separation_J_per_m2": "The energy to part the interface into two relaxed slabs, with the film still strained.", "shortest_distance_across_A": "The shortest distance between an atom of the substrate and one of the film.", "interface_dipole_eV": "How far joining raises the film's levels against the substrate's, from where a common vacuum level puts them."}, "search": ["the learned potential PET-MAD, with D3's dispersion, relaxed 32 placings, and has a work of separation of 0.81 J/m² for this one", "Bi₂Ti₄O₁₁ ends, before relaxing and in one cell of its face, in O, BiTiO at 0.4 Å, O₂ at 1.3 Å, TiO₃ at 1.8 Å (the cut goes through a plane of BiTiO₂, and leaves it partly filled, with O)", "CuAu ends, before relaxing and in one cell of its face, in CuAu, CuAu at 2.2 Å", "CuAu's (101) is (111) on the fcc-like axes that are often used for it"], "other_endings": [], "bonding": "shortest distance across 1.97 Å (Cu–O, the film's atom first); contacts within 1.17 times their covalent radii and 0.7 Å of both atoms' shortest: Cu–O 2.4 per nm² at 1.97–2.00 Å, Au–Ti 1.6 per nm² at 2.66–3.11 Å, Cu–Bi 0.8 per nm² at 2.73 Å, Au–Bi 0.8 per nm² at 2.89 Å, Cu–Ti 0.8 per nm² at 3.16 Å", "structure": {"cell_A": [[-7.603, 0.0, 0.0], [1.901, -16.271, 0.0], [0.0, 0.0, 48.0]], "symbols": "O Ti Bi O O O Ti O O O Ti O O O Bi Ti O O Ti Bi O O O Ti O O O Ti O O O Bi Ti O O Ti Bi O O O Ti O O O Ti O O O Bi Ti O O Ti Bi O O O Ti O O O Ti O O O Bi Ti O O Ti Bi O O O Ti O O O Ti O O O Bi Ti O O Ti Bi O O O Ti O O O Ti O O O Bi Ti O O Ti Bi O O O Ti O O O Ti O O O Bi Ti O O Ti Bi O O O Ti O O O Ti O O O Bi Ti O O Ti Bi O O O Ti O O O Ti O O O Bi Ti O O Ti Bi O O O Ti O O O Ti O O O Bi Ti O O Ti Bi O O O Ti O O O Ti O O O Bi Ti O O Ti Bi O O O Ti O O O Ti O O O Bi Ti O Cu Au Cu Au Cu Au Cu Au Cu Au Cu Au Cu Au Cu Au Cu Au Cu Au Cu Au Cu Au Cu Au Cu Au Cu Au Cu Au Cu Au Cu Au Cu Au Cu Au Cu Au Cu Au Cu Au Cu Au Cu Au Cu Au Cu Au Cu Au Cu Au Cu Au Cu Au Cu Au Cu Au Cu Au Cu Au Cu Au Cu Au Cu Au Cu Au Cu Au Cu Au Cu Au Cu Au Cu Au Cu Au Cu Au Cu Au Cu Au Cu Au Cu Au Cu Au Cu Au Cu Au Cu Au", "substrate_atoms": 204, "positions_from_the_learned_potential_A": [[-0.87, -11.11, 7.43], [1.0, -10.9, 7.91], [-6.39, -2.99, 7.97], [-4.8, -1.42, 7.92], [-4.75, -4.34, 8.47], [1.03, -9.23, 8.47], [-4.76, -0.22, 9.29], [-4.7, -7.4, 9.34], [1.02, -11.82, 9.49], [-6.67, -0.36, 9.52], [0.86, -7.72, 9.57], [0.93, -14.63, 9.45], [-6.62, -3.1, 10.07], [-6.61, -6.01, 10.65], [-4.65, -4.55, 10.57], [0.94, -13.28, 10.62], [-4.76, -1.27, 10.9], [-0.95, -13.28, 11.11], [-6.66, -1.33, 11.29], [-4.95, -10.22, 11.24], [0.94, -8.59, 11.21], [0.9, -11.37, 12.01], [-0.96, -16.1, 12.28], [-6.62, -6.87, 12.48], [0.95, -14.17, 12.51], [-6.73, -2.5, 12.7], [-4.74, -7.12, 12.67], [-0.92, -14.31, 12.82], [-6.65, -5.19, 13.17], [-0.98, -9.88, 13.37], [-0.9, -12.73, 14.04], [0.69, -11.14, 14.1], [-6.65, -3.63, 14.12], [-6.64, -8.02, 14.14], [-4.76, -3.64, 14.53], [-4.75, -8.03, 14.55], [-4.5, -0.52, 14.57], [-1.0, -15.2, 14.64], [-6.62, -1.78, 15.3], [-4.75, -6.51, 15.55], [-0.98, -13.58, 15.83], [-6.67, -4.56, 15.97], [-0.86, -9.17, 16.01], [0.94, -13.77, 16.05], [-4.78, -4.76, 16.19], [-0.95, -11.82, 16.47], [-4.72, -0.28, 16.72], [-4.8, -3.14, 17.38], [-6.4, -1.55, 17.45], [-0.95, -10.31, 17.47], [-0.96, -14.69, 17.49], [0.96, -10.32, 17.88], [0.95, -14.7, 17.9], [0.69, -7.19, 17.92], [-4.7, -5.61, 17.98], [-0.98, -8.46, 18.65], [0.95, -13.19, 18.89], [-4.72, -3.99, 19.18], [-0.94, -11.24, 19.31], [0.86, -15.85, 19.36], [-6.64, -4.18, 19.4], [0.98, -11.43, 19.53], [-4.75, -2.23, 19.82], [-6.68, -6.96, 20.06], [1.0, -9.81, 20.73], [-5.01, -8.23, 20.8], [-4.75, -0.71, 20.81], [-4.74, -5.1, 20.83], [-6.66, -0.73, 21.23], [-6.65, -5.11, 21.25], [-0.69, -13.87, 21.26], [0.9, -12.28, 21.33], [0.98, -15.14, 22.0], [-6.66, -3.54, 22.23], [0.94, -10.68, 22.53], [-4.76, -1.58, 22.69], [-6.56, -6.24, 22.67], [-0.94, -10.84, 22.88], [-6.62, -1.88, 22.88], [-6.56, -8.9, 23.07], [-0.9, -13.63, 23.36], [-6.72, -0.14, 24.27], [1.08, -14.78, 24.11], [-6.64, -7.41, 24.09], [0.96, -11.76, 24.29], [-4.71, -7.41, 24.55], [-0.94, -11.74, 24.7], [-4.73, -4.39, 24.64], [-6.36, -2.68, 24.74], [-6.69, -5.65, 25.29], [-1.03, -10.41, 25.92], [-6.67, -1.08, 25.83], [0.98, -8.52, 25.77], [-0.99, -13.24, 25.83], [-4.72, -1.1, 26.21], [-0.88, -8.6, 26.13], [-0.56, -15.85, 26.85], [-4.62, -4.6, 26.77], [-5.0, -7.51, 27.53], [-6.55, -5.79, 27.41], [-0.86, -14.18, 27.35], [0.87, -13.65, 27.93], [-4.67, -11.11, 7.43], [-2.8, -10.9, 7.91], [-2.59, -2.99, 7.97], [-1.0, -1.42, 7.92], [-0.95, -4.34, 8.47], [-2.78, -9.23, 8.47], [-0.95, -0.22, 9.29], [-0.9, -7.4, 9.34], [-2.79, -11.82, 9.49], [-2.87, -0.36, 9.52], [-2.94, -7.72, 9.57], [-2.87, -14.63, 9.45], [-2.82, -3.1, 10.07], [-2.81, -6.01, 10.65], [-0.85, -4.55, 10.57], [-2.86, -13.28, 10.62], [-0.96, -1.27, 10.9], [-4.76, -13.28, 11.11], [-2.86, -1.33, 11.29], [-1.15, -10.22, 11.24], [-2.86, -8.59, 11.21], [-2.9, -11.37, 12.01], [-4.76, -16.1, 12.28], [-2.82, -6.87, 12.48], [-2.85, -14.17, 12.51], [-2.93, -2.5, 12.7], [-0.94, -7.12, 12.67], [-4.72, -14.31, 12.82], [-2.85, -5.19, 13.17], [-4.78, -9.88, 13.37], [-4.7, -12.73, 14.04], [-3.11, -11.14, 14.1], [-2.85, -3.63, 14.12], [-2.84, -8.02, 14.14], [-0.96, -3.64, 14.53], [-0.95, -8.03, 14.55], [-0.69, -0.52, 14.57], [-4.8, -15.2, 14.64], [-2.82, -1.78, 15.3], [-0.95, -6.51, 15.55], [-4.78, -13.58, 15.83], [-2.86, -4.56, 15.97], [-4.66, -9.17, 16.01], [-2.86, -13.77, 16.05], [-0.98, -4.76, 16.19], [-4.75, -11.82, 16.47], [-0.92, -0.28, 16.72], [-1.0, -3.14, 17.38], [-2.6, -1.55, 17.45], [-4.75, -10.31, 17.47], [-4.76, -14.69, 17.49], [-2.84, -10.32, 17.88], [-2.85, -14.7, 17.9], [-3.11, -7.19, 17.92], [-0.9, -5.61, 17.98], [-4.78, -8.46, 18.65], [-2.85, -13.19, 18.89], [-0.92, -3.99, 19.18], [-4.74, -11.24, 19.31], [-2.94, -15.85, 19.36], [-2.84, -4.18, 19.4], [-2.82, -11.43, 19.53], [-0.95, -2.23, 19.82], [-2.88, -6.96, 20.06], [-2.8, -9.81, 20.73], [-1.21, -8.23, 20.8], [-0.95, -0.71, 20.81], [-0.94, -5.1, 20.83], [-2.86, -0.73, 21.23], [-2.85, -5.11, 21.25], [-4.5, -13.87, 21.26], [-2.9, -12.28, 21.33], [-2.82, -15.14, 22.0], [-2.86, -3.58, 22.27], [-2.88, -10.69, 22.54], [-0.96, -1.62, 22.75], [-2.8, -6.36, 22.58], [-4.75, -10.9, 22.87], [-2.86, -1.87, 22.86], [-2.88, -8.98, 23.23], [-4.73, -13.66, 23.38], [-2.89, -0.17, 24.19], [-2.7, -14.74, 24.11], [-2.8, -7.37, 24.09], [-2.84, -11.85, 24.22], [-0.92, -7.57, 24.5], [-4.72, -11.78, 24.71], [-0.96, -3.85, 25.01], [-3.02, -2.72, 24.75], [-2.71, -5.56, 25.09], [-4.63, -10.42, 25.88], [-2.98, -1.06, 25.79], [-2.81, -8.16, 26.05], [-4.74, -13.28, 25.91], [-0.86, -1.73, 26.0], [-4.74, -8.58, 26.08], [-4.97, -15.92, 27.15], [-1.04, -4.54, 27.04], [-0.67, -7.5, 27.63], [-2.8, -5.89, 27.21], [-4.71, -14.19, 27.46], [-2.78, -14.17, 27.8], [-6.67, -0.13, 40.5], [-5.14, -13.64, 40.57], [1.07, -14.24, 38.42], [-3.89, -15.13, 38.38], [-5.32, -15.7, 36.24], [-5.63, -12.99, 36.24], [0.47, -13.51, 34.09], [-4.48, -14.4, 34.09], [1.6, -14.94, 31.98], [1.33, -12.2, 32.0], [0.15, -12.85, 29.65], [-4.91, -13.64, 30.04], [-5.4, -10.97, 40.5], [-5.77, -8.22, 40.57], [0.44, -8.82, 38.42], [-4.52, -9.71, 38.38], [-5.95, -10.28, 36.24], [-6.27, -7.57, 36.24], [-0.14, -8.06, 34.08], [-5.1, -8.99, 34.12], [1.07, -9.49, 31.91], [0.69, -6.81, 31.85], [-0.82, -7.63, 29.58], [-5.6, -8.39, 29.78], [-2.44, -14.59, 40.5], [-2.82, -11.83, 40.57], [-4.21, -12.43, 38.42], [-1.57, -13.33, 38.38], [-2.99, -13.89, 36.24], [-3.31, -11.18, 36.24], [-4.78, -11.7, 34.12], [-2.1, -12.59, 34.12], [-3.49, -13.06, 32.03], [-3.87, -10.43, 32.02], [-5.25, -10.98, 29.86], [-2.59, -11.83, 29.79], [-6.03, -5.55, 40.5], [-6.41, -2.79, 40.57], [-0.2, -3.4, 38.42], [-5.16, -4.29, 38.38], [-6.58, -4.85, 36.24], [-6.9, -2.14, 36.24], [-0.76, -2.64, 34.09], [-5.74, -3.54, 34.1], [0.42, -4.04, 31.94], [0.08, -1.32, 31.92], [-1.39, -1.96, 29.8], [-6.33, -2.73, 29.71], [-3.08, -9.17, 40.5], [-3.45, -6.41, 40.57], [-4.84, -7.01, 38.42], [-2.2, -7.9, 38.38], [-3.63, -8.47, 36.24], [-3.94, -5.76, 36.24], [-5.46, -6.3, 34.1], [-2.79, -7.15, 34.08], [-4.31, -7.75, 31.99], [-4.52, -5.0, 32.06], [-5.98, -5.3, 29.99], [-3.32, -6.51, 29.99], [-0.12, -12.78, 40.5], [-0.49, -10.02, 40.57], [-1.88, -10.63, 38.42], [0.76, -11.52, 38.38], [-0.67, -12.08, 36.24], [-0.99, -9.37, 36.24], [-2.43, -9.84, 34.1], [0.18, -10.75, 34.1], [-1.25, -11.28, 31.95], [-1.57, -8.56, 31.91], [-3.04, -9.21, 29.86], [-0.26, -10.24, 29.75], [-3.71, -3.74, 40.5], [-4.08, -0.98, 40.57], [-5.47, -1.59, 38.42], [-2.83, -2.48, 38.38], [-4.26, -3.05, 36.24], [-4.58, -0.33, 36.24], [-6.05, -0.82, 34.07], [-3.43, -1.73, 34.1], [-4.9, -2.25, 31.92], [-3.32, -15.79, 31.87], [-6.69, -0.09, 29.67], [-3.98, -1.12, 29.71], [-0.75, -7.36, 40.5], [-1.13, -4.6, 40.57], [-2.52, -5.2, 38.42], [0.12, -6.1, 38.38], [-1.3, -6.66, 36.24], [-1.62, -3.95, 36.24], [-3.07, -4.44, 34.13], [-0.42, -5.36, 34.1], [-1.84, -5.83, 31.97], [-2.25, -3.15, 31.98], [-3.77, -3.73, 29.87], [-1.04, -4.57, 29.81], [-1.39, -1.93, 40.5], [0.14, -15.45, 40.57], [-1.25, -16.05, 38.42], [-0.51, -0.67, 38.38], [-1.94, -1.24, 36.24], [-0.35, -14.8, 36.24], [-1.84, -15.29, 34.05], [0.79, -16.22, 34.1], [-2.64, -0.45, 31.95], [-0.98, -13.99, 31.85], [-2.45, -14.6, 29.69], [0.23, -15.67, 29.84]], "relaxed_positions_A": [[-0.87, -11.11, 7.43], [1.0, -10.9, 7.91], [-6.39, -2.99, 7.97], [-4.8, -1.42, 7.92], [-4.75, -4.34, 8.47], [1.03, -9.23, 8.47], [-4.76, -0.22, 9.29], [-4.7, -7.4, 9.34], [1.02, -11.82, 9.49], [-6.67, -0.36, 9.52], [0.86, -7.72, 9.57], [0.93, -14.63, 9.45], [-6.62, -3.1, 10.07], [-6.61, -6.01, 10.65], [-4.65, -4.55, 10.57], [0.94, -13.28, 10.62], [-4.76, -1.27, 10.9], [-0.95, -13.28, 11.11], [-6.66, -1.33, 11.29], [-4.95, -10.22, 11.24], [0.94, -8.59, 11.21], [0.9, -11.37, 12.01], [-0.96, -16.1, 12.28], [-6.62, -6.87, 12.48], [0.95, -14.17, 12.51], [-6.73, -2.5, 12.7], [-4.74, -7.12, 12.67], [-0.92, -14.31, 12.82], [-6.65, -5.19, 13.17], [-0.98, -9.88, 13.37], [-0.9, -12.73, 14.04], [0.69, -11.14, 14.1], [-6.65, -3.63, 14.12], [-6.64, -8.02, 14.14], [-4.76, -3.64, 14.53], [-4.75, -8.03, 14.55], [-4.5, -0.52, 14.57], [-1.0, -15.2, 14.64], [-6.62, -1.78, 15.3], [-4.75, -6.51, 15.55], [-0.98, -13.58, 15.83], [-6.67, -4.56, 15.97], [-0.86, -9.17, 16.01], [0.94, -13.77, 16.05], [-4.78, -4.76, 16.19], [-0.95, -11.82, 16.47], [-4.72, -0.28, 16.72], [-4.8, -3.14, 17.38], [-6.4, -1.55, 17.45], [-0.95, -10.31, 17.47], [-0.96, -14.69, 17.49], [0.96, -10.32, 17.88], [0.95, -14.7, 17.9], [0.69, -7.19, 17.92], [-4.7, -5.61, 17.98], [-0.98, -8.46, 18.65], [0.95, -13.19, 18.89], [-4.72, -3.99, 19.18], [-0.94, -11.24, 19.31], [0.86, -15.85, 19.36], [-6.64, -4.18, 19.4], [0.98, -11.43, 19.53], [-4.75, -2.23, 19.82], [-6.68, -6.96, 20.06], [1.0, -9.81, 20.73], [-5.01, -8.23, 20.8], [-4.75, -0.71, 20.81], [-4.74, -5.1, 20.83], [-6.66, -0.73, 21.23], [-6.65, -5.11, 21.25], [-0.69, -13.87, 21.26], [0.9, -12.28, 21.33], [0.98, -15.14, 22.0], [-6.66, -3.56, 22.23], [0.94, -10.68, 22.55], [-4.76, -1.59, 22.67], [-6.54, -6.26, 22.65], [-0.94, -10.84, 22.88], [-6.63, -1.88, 22.9], [-6.57, -8.9, 23.06], [-0.91, -13.64, 23.35], [-6.77, -0.18, 24.26], [1.11, -14.79, 24.12], [-6.65, -7.4, 24.1], [0.96, -11.75, 24.29], [-4.72, -7.39, 24.57], [-0.95, -11.75, 24.71], [-4.76, -4.41, 24.63], [-6.35, -2.69, 24.73], [-6.71, -5.64, 25.26], [-1.04, -10.42, 25.92], [-6.7, -1.1, 25.85], [0.97, -8.53, 25.75], [-1.04, -13.25, 25.81], [-4.73, -1.1, 26.19], [-0.89, -8.6, 26.14], [-0.52, -15.85, 26.77], [-4.63, -4.61, 26.75], [-5.02, -7.53, 27.55], [-6.57, -5.78, 27.43], [-0.86, -14.21, 27.34], [0.86, -13.68, 27.87], [-4.67, -11.11, 7.43], [-2.8, -10.9, 7.91], [-2.59, -2.99, 7.97], [-1.0, -1.42, 7.92], [-0.95, -4.34, 8.47], [-2.78, -9.23, 8.47], [-0.95, -0.22, 9.29], [-0.9, -7.4, 9.34], [-2.79, -11.82, 9.49], [-2.87, -0.36, 9.52], [-2.94, -7.72, 9.57], [-2.87, -14.63, 9.45], [-2.82, -3.1, 10.07], [-2.81, -6.01, 10.65], [-0.85, -4.55, 10.57], [-2.86, -13.28, 10.62], [-0.96, -1.27, 10.9], [-4.76, -13.28, 11.11], [-2.86, -1.33, 11.29], [-1.15, -10.22, 11.24], [-2.86, -8.59, 11.21], [-2.9, -11.37, 12.01], [-4.76, -16.1, 12.28], [-2.82, -6.87, 12.48], [-2.85, -14.17, 12.51], [-2.93, -2.5, 12.7], [-0.94, -7.12, 12.67], [-4.72, -14.31, 12.82], [-2.85, -5.19, 13.17], [-4.78, -9.88, 13.37], [-4.7, -12.73, 14.04], [-3.11, -11.14, 14.1], [-2.85, -3.63, 14.12], [-2.84, -8.02, 14.14], [-0.96, -3.64, 14.53], [-0.95, -8.03, 14.55], [-0.69, -0.52, 14.57], [-4.8, -15.2, 14.64], [-2.82, -1.78, 15.3], [-0.95, -6.51, 15.55], [-4.78, -13.58, 15.83], [-2.86, -4.56, 15.97], [-4.66, -9.17, 16.01], [-2.86, -13.77, 16.05], [-0.98, -4.76, 16.19], [-4.75, -11.82, 16.47], [-0.92, -0.28, 16.72], [-1.0, -3.14, 17.38], [-2.6, -1.55, 17.45], [-4.75, -10.31, 17.47], [-4.76, -14.69, 17.49], [-2.84, -10.32, 17.88], [-2.85, -14.7, 17.9], [-3.11, -7.19, 17.92], [-0.9, -5.61, 17.98], [-4.78, -8.46, 18.65], [-2.85, -13.19, 18.89], [-0.92, -3.99, 19.18], [-4.74, -11.24, 19.31], [-2.94, -15.85, 19.36], [-2.84, -4.18, 19.4], [-2.82, -11.43, 19.53], [-0.95, -2.23, 19.82], [-2.88, -6.96, 20.06], [-2.8, -9.81, 20.73], [-1.21, -8.23, 20.8], [-0.95, -0.71, 20.81], [-0.94, -5.1, 20.83], [-2.86, -0.73, 21.23], [-2.85, -5.11, 21.25], [-4.5, -13.87, 21.26], [-2.9, -12.28, 21.33], [-2.82, -15.14, 22.0], [-2.87, -3.59, 22.26], [-2.88, -10.68, 22.56], [-0.96, -1.64, 22.73], [-2.8, -6.37, 22.57], [-4.76, -10.9, 22.87], [-2.86, -1.87, 22.88], [-2.89, -8.97, 23.23], [-4.72, -13.67, 23.37], [-2.91, -0.19, 24.17], [-2.66, -14.75, 24.12], [-2.81, -7.35, 24.11], [-2.84, -11.84, 24.21], [-0.93, -7.58, 24.51], [-4.73, -11.79, 24.73], [-0.97, -3.9, 25.01], [-3.03, -2.72, 24.73], [-2.71, -5.56, 25.07], [-4.63, -10.42, 25.89], [-2.99, -1.08, 25.8], [-2.82, -8.16, 26.05], [-4.74, -13.26, 25.91], [-0.87, -1.78, 26.0], [-4.75, -8.57, 26.1], [-5.01, -15.91, 27.07], [-1.05, -4.56, 27.04], [-0.67, -7.51, 27.63], [-2.83, -5.9, 27.25], [-4.72, -14.2, 27.46], [-2.79, -14.25, 27.75], [-6.66, -0.12, 40.52], [-5.13, -13.63, 40.59], [1.08, -14.24, 38.43], [-3.88, -15.13, 38.39], [-5.31, -15.7, 36.26], [-5.62, -12.98, 36.26], [0.48, -13.53, 34.07], [-4.47, -14.41, 34.12], [1.58, -14.91, 32.01], [1.33, -12.18, 31.97], [0.26, -12.9, 29.61], [-4.84, -13.69, 30.07], [-5.39, -10.97, 40.52], [-5.76, -8.21, 40.59], [0.45, -8.81, 38.43], [-4.51, -9.71, 38.39], [-5.94, -10.27, 36.26], [-6.26, -7.56, 36.26], [-0.12, -8.07, 34.08], [-5.07, -9.01, 34.16], [1.07, -9.45, 31.97], [0.66, -6.78, 31.82], [-0.81, -7.68, 29.58], [-5.58, -8.4, 29.81], [-2.43, -14.59, 40.52], [-2.81, -11.83, 40.59], [-4.2, -12.43, 38.43], [-1.56, -13.32, 38.39], [-2.98, -13.89, 36.26], [-3.3, -11.18, 36.26], [-4.77, -11.72, 34.12], [-2.07, -12.6, 34.16], [-3.54, -13.0, 32.11], [-3.88, -10.39, 32.02], [-5.17, -11.02, 29.85], [-2.52, -11.89, 29.85], [-6.02, -5.55, 40.52], [-6.4, -2.79, 40.59], [-0.18, -3.39, 38.43], [-5.15, -4.28, 38.39], [-6.57, -4.85, 36.26], [-6.89, -2.14, 36.26], [-0.75, -2.65, 34.09], [-5.72, -3.54, 34.13], [0.45, -4.01, 31.99], [0.07, -1.32, 31.94], [-1.35, -1.96, 29.78], [-6.31, -2.73, 29.75], [-3.07, -9.16, 40.52], [-3.44, -6.4, 40.59], [-4.83, -7.01, 38.43], [-2.19, -7.9, 38.39], [-3.62, -8.46, 36.26], [-3.93, -5.75, 36.26], [-5.47, -6.33, 34.1], [-2.79, -7.14, 34.11], [-4.34, -7.73, 32.02], [-4.48, -5.01, 32.11], [-5.91, -5.27, 30.03], [-3.26, -6.51, 30.04], [-0.11, -12.78, 40.52], [-0.48, -10.02, 40.59], [-1.87, -10.62, 38.43], [0.77, -11.51, 38.39], [-0.66, -12.08, 36.26], [-0.98, -9.37, 36.26], [-2.4, -9.84, 34.1], [0.21, -10.77, 34.12], [-1.27, -11.23, 32.02], [-1.58, -8.52, 31.92], [-3.0, -9.23, 29.86], [-0.2, -10.28, 29.82], [-3.7, -3.74, 40.52], [-4.07, -0.98, 40.59], [-5.46, -1.58, 38.43], [-2.82, -2.47, 38.39], [-4.25, -3.04, 36.26], [-4.57, -0.33, 36.26], [-6.04, -0.82, 34.07], [-3.42, -1.72, 34.12], [-4.92, -2.23, 31.97], [-3.33, -15.74, 31.88], [-6.7, -0.1, 29.75], [-3.96, -1.14, 29.78], [-0.74, -7.35, 40.52], [-1.12, -4.59, 40.59], [-2.51, -5.2, 38.43], [0.13, -6.09, 38.39], [-1.29, -6.66, 36.26], [-1.61, -3.94, 36.26], [-3.02, -4.42, 34.15], [-0.39, -5.38, 34.13], [-1.84, -5.78, 32.05], [-2.26, -3.1, 31.96], [-3.77, -3.76, 29.89], [-0.97, -4.61, 29.89], [-1.38, -1.93, 40.52], [0.15, -15.44, 40.59], [-1.24, -16.05, 38.43], [-0.5, -0.67, 38.39], [-1.93, -1.23, 36.26], [-0.34, -14.79, 36.26], [-1.82, -15.28, 34.04], [0.8, -16.22, 34.12], [-2.66, -0.4, 32.0], [-1.01, -13.92, 31.8], [-2.41, -14.66, 29.64], [0.21, -15.66, 29.87]], "largest_force_eV_per_A": 0.057}, "notes_on_the_results": {"known_limit": "Against measurements of liquid metals on crystals with a gap, this method's works of separation did worse than predicting no change. They are those of ideal, clean faces, and can be many times the measured ones, above all on diamond, SiC and nitrides. Our DFT code often warns that a k-mesh, which is shifted off Γ, lacks the crystal's symmetry. For 107 bulk crystals with that warning, the HSE06 gaps were within 0.1 eV of VASP's. Its effect on the slabs is untested. ", "warnings": ["Bi₂Ti₄O₁₁'s bare levels, and so the dipole, are those of its partly filled plane, and may be far from a real surface's. So may the line-up, where the crystals hardly bond.", "The calculated cell of CuAu differs in shape from its measured one by over 5%, so the fit and the strains may not be the real crystal's."]}, "run_times": ["structure search with the learned potential PET-MAD and D3 (312 atoms): 965 s on 16 vCPUs (Intel Xeon).", "r²SCAN+rVV10 potentials and edges of a bulk crystal in our DFT code (34 atoms): 15 s on 16 vCPUs (AMD EPYC).", "HSE06 band edges of a bulk crystal in our DFT code (34 atoms): 14 s on 60 vCPUs (AMD EPYC).", "r²SCAN+rVV10 relaxation of a slab in our DFT code, 3 runs (108 to 312 atoms): 179 to 4,114 s each on 16 vCPUs (Intel Xeon).", "r²SCAN+rVV10 single point of a slab in our DFT code (312 atoms): 621 s on 60 vCPUs (Intel Xeon).", "r²SCAN+rVV10 single point of a slab in our DFT code, 2 runs (108 to 204 atoms): 274 to 543 s each on 16 vCPUs (Intel Xeon)."]}